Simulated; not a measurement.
{"formula": "YbAl2Si2", "space_group": "P-3m1", "property": "plasma frequency and Fermi velocity", "method": {"name": "r²SCAN", "program": "The DFT code and BoltzTraP2 26.3.1", "known_error": "In our tests on 28 metals, its plasma frequencies missed the measured ones by 13% in the median and were mostly too high, most of all in the magnets Fe and FeSn, at 1.7 and 2.6 times the measured."}, "notes": ["BoltzTraP2 interpolated the bands from 656 irreducible k-points. The sums over the Fermi surface are at 300 K, without spin–orbit coupling. The plasma frequency is Drude's, unscreened. All electrons are taken to have one mean free path λ, which isn't calculated. Correlations that make electrons heavier are left out.", "The remaining notes are on the crystal's structure and ground state.", "r²SCAN binds trivalent Yb too weakly, by about 0.6 eV for each Yb atom beyond its usual error, and divalent YbCl₂ by 0.4, in our tests against measurement. It also puts Yb's filled 4f levels too high, which narrows the gap of a compound of divalent Yb or closes it."], "caution": "The crystal's structure or ground state is in some doubt; see the notes after the results.", "values": {"plasma_frequency_eV": 2.96, "rms_fermi_velocity_1e5_m_per_s": 4.42, "resistivity_times_mean_free_path_1e-16_ohm_m2": 28.1, "lowest_plasma_frequency_eV": 2.08, "highest_plasma_frequency_eV": 3.32, "resistivity_times_mean_free_path_along_best_axis_1e-16_ohm_m2": 24.4, "resistivity_times_mean_free_path_along_worst_axis_1e-16_ohm_m2": 40.2}, "structure": {"cell": {"a": 4.14, "c": 6.768}, "sites": [["Yb", "1a", 0, 0, 0], ["Al", "2d", "1/3", "2/3", 0.3641], ["Si", "2d", "1/3", "2/3", 0.7431]], "relaxed_in": "r²SCAN", "starting_structure": "a calculated one from the Materials Project"}, "ground_state": {"method": "r²SCAN", "program": "dft", "energy_above_hull_meV_per_atom": 0, "magnetic_order": "none"}, "notes_on_the_results": {"notes": ["The plasma frequency is 3.32 eV in the ab plane and 2.08 along c, with a root mean square of 2.96. On their own k-mesh, these sums have 0.35 states per eV and atom at the Fermi level.", "The resistivity times λ is 24.4 × 10⁻¹⁶ Ω m² in the ab plane and 40.2 along c, with a harmonic mean of 28.1.", "The remaining notes are on the crystal's structure and ground state.", "Spin–orbit coupling takes the ground state's density of states at the Fermi level from 0.39 to 1.83 per eV per atom. So large a change may come from a sharp peak, and is then unreliable."]}, "run_times": {"this_property": ["r²SCAN single point with band energies, 4 runs (5 atoms, 450 k-points): from 8 s (bands at 94 k-points) to 14 s (bands at 320 k-points) on 4 vCPUs (AMD EPYC), summing to 46 s.", "r²SCAN single point with band energies (5 atoms, 450 k-points, bands at 656 k-points): 6 s on 16 vCPUs (AMD EPYC).", "BoltzTraP2, band interpolation and Boltzmann transport, 3 runs (5 atoms, 8 bands): from 13 s (94 irreducible k-points) to 16 s (656 irreducible k-points) on 4 vCPUs (AMD EPYC), summing to 43 s.", "Together these used 7.5 vCPU-minutes."]}}